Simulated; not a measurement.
{"formula": "C4H8N2O6U", "space_group": "C2/c", "property": "electric field gradients and quadrupole couplings", "method": {"name": "r²SCAN+rVV10", "program": "dft", "known_error": "In our tests on 74 crystals, 83 quadrupole couplings of various elements lay typically 10% from the measured ones, and within 25% four times in five, though small ones can be far off."}, "notes": ["The gradients are for atoms at rest. Vzz is the tensor's principal value of largest size. A coupling is the size of eQVzz/h, for the isotope's tabulated quadrupole moment Q (Stone, IAEA, INDC(NDS)-0833, 2021). A site's number counts its element's sites in the structure's order. The gradients are calculated with harder PAW data than usual, which can change the gradients at elements other than U by about a tenth.", "Spin–orbit coupling is left out, which can move the gradients at and beside U. In our tests it moved some heavy elements' by next to nothing, and Bi's in Bi₂Se₃ by over half.", "Our tests had no ²H, and no ¹⁴N in a molecule. Where water or a CH₃, NH₃ or NH₄ group turns, a measured coupling is an average, and can be far smaller.", "The remaining notes are on the crystal's structure and ground state.", "The gap in r²SCAN+rVV10 is typically 20 to 30% too narrow, by our tests.", "With spin–orbit coupling a gap in r²SCAN+rVV10 is usually too narrow, so it needn't be nearer the real one than the gap without."], "caution": "Some of these results are doubtful; see the notes after them.", "values": {"sites": {"N": {"Vzz_1e21_V_per_m2": 8.64, "asymmetry": 0.81, "isotope": "14N", "quadrupole_coupling_size_MHz": 4.27, "highest_NQR_line_MHz": 4.07}, "H1": {"Vzz_1e21_V_per_m2": 2.66, "asymmetry": 0.07, "isotope": "2H", "quadrupole_coupling_size_MHz": 0.183, "highest_NQR_line_MHz": 0.141}, "H2": {"Vzz_1e21_V_per_m2": 2.64, "asymmetry": 0.05, "isotope": "2H", "quadrupole_coupling_size_MHz": 0.182, "highest_NQR_line_MHz": 0.139}, "H3": {"Vzz_1e21_V_per_m2": 2.56, "asymmetry": 0.04, "isotope": "2H", "quadrupole_coupling_size_MHz": 0.177, "highest_NQR_line_MHz": 0.134}, "H4": {"Vzz_1e21_V_per_m2": 3.04, "asymmetry": 0.18, "isotope": "2H", "quadrupole_coupling_size_MHz": 0.21, "highest_NQR_line_MHz": 0.167}, "U": {"Vzz_1e21_V_per_m2": 83.9, "asymmetry": 0.21, "Vzz_axis": "towards a neighbouring O"}, "C1": {"Vzz_1e21_V_per_m2": 1.37, "asymmetry": 0.1}, "C2": {"Vzz_1e21_V_per_m2": 3.71, "asymmetry": 0.64}, "O1": {"Vzz_1e21_V_per_m2": -0.65, "asymmetry": 0.81, "isotope": "17O", "quadrupole_coupling_size_MHz": 0.401, "highest_NQR_line_MHz": 0.109}, "O2": {"Vzz_1e21_V_per_m2": 24.2, "asymmetry": 0.21, "isotope": "17O", "quadrupole_coupling_size_MHz": 15.0, "highest_NQR_line_MHz": 4.45}, "O3": {"Vzz_1e21_V_per_m2": 11.6, "asymmetry": 0.79, "isotope": "17O", "quadrupole_coupling_size_MHz": 7.15, "highest_NQR_line_MHz": 1.96}}}, "structure": {"cell": {"a": 12.779, "b": 7.357, "c": 8.92, "beta": 103.95}, "sites": [["N", "8f", 0.2018, 0.0314, 0.3039], ["H", "8f", 0.0961, 0.5447, 0.1735], ["H", "8f", 0.1006, 0.3555, 0.2988], ["H", "8f", 0.1225, 0.4225, 0.8762], ["H", "8f", 0.241, 0.0939, 0.4037], ["U", "4a", 0, 0, 0], ["C", "8f", 0.1362, 0.4875, 0.2852], ["C", "8f", 0.2461, 0.0336, 0.6975], ["O", "8f", 0.0384, 0.2332, 1.0065], ["O", "8f", 0.0935, 0.0208, 0.2826], ["O", "8f", 0.1849, 0.1098, 0.5799]], "relaxed_in": "r²SCAN+rVV10", "starting_structure": "a measured one from the Crystallography Open Database"}, "ground_state": {"method": "r²SCAN+rVV10", "program": "dft", "energy_above_hull_meV_per_atom": 283, "magnetic_order": "none"}, "notes_on_the_results": {"notes": ["Where the asymmetry is near 1, Vzz's sign and axis say little."]}, "run_times": {"this_property": ["r²SCAN+rVV10 single point with electric field gradients (42 atoms, 100 k-points, 800 eV cutoff): 58 s on 16 vCPUs (AMD EPYC)."]}}